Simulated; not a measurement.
{"formula": "YTe3", "space_group": "Cmcm", "property": "sound speeds, the Debye temperature, and rough estimates of the thermal conductivity", "method": {"name": "Christoffel's equation for sound, starting from the crystal as relaxed in rVV10", "program": "VASP 6.6.1", "in_general": "The elastic constants, from strained cells in the ground state's own method, give the speeds and the Debye temperature. Cahill's model gives the conductivity of a glass, and Slack's formula a rough one for the crystal, with no scattering calculated and the anharmonicity guessed from Poisson's ratio. In our test on 51 measured crystals, with r²SCAN's elastic constants, Slack's was typically off by a factor of 2.6, either way. The ground state's own program gives the stresses. Our own scripts fit the elastic constants to them, and apply the published formulas."}, "caution": "Some of these results are doubtful; see the notes after them.", "values": {"longitudinal_sound_speed_of_a_polycrystal_in_km/s": null, "shear_sound_speed_of_a_polycrystal_in_km/s": null, "Debye_mean_of_the_sound_speeds_in_km/s": null, "highest_sound_speed_in_any_direction_in_km/s": null, "lowest_sound_speed_in_any_direction_in_km/s": null, "acoustic_impedance_of_a_polycrystal_in_MRayl": null, "Debye_temperature_from_the_elastic_constants_in_K": null, "least_lattice_thermal_conductivity_at_300_K_by_Cahill's_model_in_W/(m_K)": null, "lattice_thermal_conductivity_at_300_K_by_Slack's_formula_in_W/(m_K)": null}, "structure": {"cell": {"a": 4.387, "b": 26.071, "c": 4.389}, "sites": [["Y", "4c", 0, 0.17, 0.25], ["Te", "4c", 0, 0.294, 0.25], ["Te", "4c", 0, 0.5727, 0.25], ["Te", "4c", 0, 0.9275, 0.25]], "relaxed_in": "rVV10", "starting_structure": "a calculated one from the Materials Project"}, "notes_on_the_results": {"notes": ["Sound, from the elastic constants by VASP's rVV10: not settled, since a strained cell's calculation failed."]}, "run_times": {"this_calculation": ["The learned potential PET-OMat, finite-difference Hessian to precondition DFT's relaxation, 6 runs (8 atoms): 10 to 11 s each on 4 vCPUs (Intel Xeon), summing to 62 s.", "VASP, rVV10 relaxation in a fixed cell for the elastic constants, 5 runs (8 atoms, 16×16×16 k-mesh): from 95 min (3 steps) to 5.5 h (9 steps) on 16 vCPUs, summing to 20 h.", "VASP, rVV10 relaxation in a fixed cell for the elastic constants, unfinished (8 atoms, 16×16×16 k-mesh): 6.0 h on 16 vCPUs (AMD EPYC).", "Together these used 408 vCPU-hours."]}}